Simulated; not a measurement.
{"fragment": "N", "formula": "N", "covered_by": "Si*, 18 in the cell, or 16.1 a nm²", "face": "CoSi₂(111)", "about": "Part of a network of reactions for the thermal atomic layer deposition of CoSi2 on itself. The slab was cut from the crystal at rev-vdW-DF2's lattice (a = 5.349 Å), and is 10.7 Å thick, with its lowest 50% of atoms held and Si outermost. In rev-vdW-DF2 it had the lowest surface energy of 18 endings of 9 low-index faces that aren't polar, each in its smallest cell, at chemical potentials midway between those of the film's equilibria with its two neighbouring solids. In rev-vdW-DF2's tests of this slab with Cl, CO and an adatom, a finer k-mesh than the energies' moved an energy of adsorption by up to 0.02 eV (1.6%), a wider cell (where the site was the same) by 0.01 eV (1.2%), and more held layers by 0.09 eV (7.5%), where the percentages are of those energies' mean size.", "method": "Plane-wave PAW DFT in our DFT code. rev-vdW-DF2 made the structures and vibrations, from starts that learned potentials proposed, and r²SCAN+rVV10, optB88-vdW and RPBE are single points on those structures. optB88-vdW is close kin to rev-vdW-DF2, so their agreement shows little. RPBE has no dispersion, so it binds large fragments too weakly, to the slab and to each other. A star marks what is adsorbed. Energies are electronic, with no zero-point energy unless they say so. PET-MAD ran with D3 dispersion. The slab is Co36Si72, with its lowest 54 atoms held, in a cell of 1.12 nm² by 27.5 Å, with a dipole correction. Its k-mesh is 2×2 shifted for structures and 3×3 shifted for energies, which are extrapolated from a Gaussian smearing of 0.2 eV. Each energy had a search for lower electronic states. rev-vdW-DF2's also tested for a magnet, and the other methods have spin only where it found one. In a bond or a structure the slab's atoms are marked (s) and the layer's (l), and z is from the slab's highest atom under the layer alone. Atoms count as bonded within 1.22 times the sum of their covalent radii plus 0.1 Å, and hollows of different stacking aren't told apart. Wavenumbers are with the slab held still, so by the reduced mass the stretch of a bond to one of its atoms is too low, by up to about half where that atom is much the lighter. The layer is held still too, so the stretch of a heavy atom's bond to one of its light atoms can be several times too low. The layer serves as the surface. Its atoms stay near their places in the lowest arrangement found in which all touch the slab, and none of the slab's moves by over about 1.8 Å. Each energy is taken against that layer alone. Whatever the equation names is added to the whole layer. Whether such a layer would form, or last at a process's temperature, isn't tested here.", "the_layer_alone_in_rev-vdW-DF2": {"copies_by_their_bonds": {"Si to 1 Si": 9, "Si to 1 Co and 3 Si": 9}, "contacts_of_bonding_length_between_copies": {"Si–Si": 27}}, "known_errors": ["Against 9 binding energies of H, O and small molecules on Ru, Rh and Ir, derived from measurements, the mean absolute error was 0.33 eV (29% of the mean size) in rev-vdW-DF2, 0.49 (43%) in r²SCAN+rVV10, 0.33 (29%) in optB88-vdW and 0.29 (25%) in RPBE. In rev-vdW-DF2, all of them were too strong. RPBE's error is mostly that of NH₃ and two alkanes, which it binds too weakly or not at all. In rev-vdW-DF2, 7 differences between them of over 0.2 eV (0.61 on average) were 25% off, and 100% had the right sign. So rev-vdW-DF2 missed our pass mark (0.2 eV and 25%, with differences under 50% off and 85% right in sign). Trends between faces are barely tested. No measured case had a halogen, a precursor or a large ligand, or was on Mo or a compound.", "That check is of clean faces. Among spectators only two values were checked, water's binding among O on Ru and CO's barrier to burning among O on Rh (with 0.44 of a layer, against the measured 0.5), and the mean absolute error was 0.18 eV (20% of the mean size) in rev-vdW-DF2, 0.33 (37%) in r²SCAN+rVV10, 0.18 (21%) in optB88-vdW and 0.27 (30%) in RPBE. These are too few for a pass.", "A lower arrangement may exist. A fragment that is no step's reactant has seldom had such a start.", "Of 161 random states and tops on covered faces, a search twice as long from another seed found one lower by over 0.1 eV for 29 (18%), by 1.12 eV at most, and only a higher one for 25. It found one for 1 of the 2 that had none.", "In 14 random cases with no spin in the narrower cells, VASP's r²SCAN+rVV10 gave the saddles' heights over their two ends within 0.008 eV of this program's on average (1.0% of their mean size), and 0.04 eV at worst."], "search": "The learned potential PET-MAD relaxed 32 starts. Another learned potential relaxed the lowest again, with more starts. DFT relaxed 7 of the proposed structures. The given state is from one that was taken from the path of a step.", "reaction": "NH3(g) → N* + 1.5 H2(g)", "its_energy_eV": {"covered": {"rev-vdW-DF2": 0.97, "r²SCAN+rVV10": 1.17, "optB88-vdW": 0.85, "RPBE": 1.56, "range": "0.71 eV, 62% of their mean size (0.32 eV without RPBE)", "signs": "agree"}, "clean": {"rev-vdW-DF2": 1.24, "r²SCAN+rVV10": 1.27, "optB88-vdW": 1.15, "RPBE": 1.77}}, "rise_from_the_clean_face_eV": {"rev-vdW-DF2": -0.27, "r²SCAN+rVV10": -0.1, "optB88-vdW": -0.3, "RPBE": -0.21, "range": "0.20 eV, 91% of their mean size (0.20 eV without RPBE)", "signs": "agree"}, "in_rev-vdW-DF2": {"bonded": "N to 4 Si", "bonded_on_the_clean_face": "N to 2 Co and 2 Si", "bonds_to_the_slab_Å": {"N1–Si(l)": [1.87, 1.89, 1.89], "N1–Si(s)": [1.92]}, "bader_charge_e": -2.3, "work_function_eV": {"the_layer_alone": 5.13, "with_it": 5.1}, "wavenumbers_cm-1": "411 493 520", "structure_Å": "N1 0.00 0.00 1.75; Si(s) 0.48 0.27 -0.08; Si(l) -1.47 1.16 1.54; Si(l) 1.06 0.68 3.14; Si(l) 0.26 -1.86 1.55"}, "notes_on_the_results": {"doubts": ["N* moves an atom of the slab or the layer by 0.86 Å, so it doesn't simply lie on the face as that was cut.", "N* on the clean face moves an atom of the slab by 0.81 Å, so it doesn't simply lie on the face as that was cut."]}, "run_times": ["a search for a fragment's layers with the learned potential PET-MAD (134 atoms): 4,875 s on 16 vCPUs (AMD EPYC).", "anneals by molecular dynamics, and relaxations with a learned potential, and not DFT (126 atoms): 145 s on one shared H100.", "relaxations with a learned potential, and not DFT, 2 runs (126 to 127 atoms): 2 to 4 s each on one shared H100.", "rev-vdW-DF2 relaxation of a slab in our DFT code, 10 runs (126 to 127 atoms): 50 to 398 s each on 16 vCPUs (AMD EPYC, Intel Xeon).", "rev-vdW-DF2 single point on a slab in our DFT code, with a search for lower electronic states, 4 runs (126 to 127 atoms): 25 to 625 s each on 16 vCPUs (AMD EPYC, Intel Xeon).", "a search for a fragment's poses with the learned potential PET-MAD (127 atoms): 106 s on 16 vCPUs (AMD EPYC).", "r²SCAN+rVV10 single point on a slab in our DFT code, with a search for lower electronic states, 2 runs (126 to 127 atoms): 161 to 188 s each on 16 vCPUs (AMD EPYC).", "optB88-vdW single point on a slab in our DFT code, with a search for lower electronic states, 2 runs (126 to 127 atoms): 54 to 59 s each on 16 vCPUs (AMD EPYC).", "RPBE single point on a slab in our DFT code, with a search for lower electronic states, 2 runs (126 to 127 atoms): 57 to 60 s each on 16 vCPUs (AMD EPYC).", "rev-vdW-DF2 force constants of an adsorbate by finite differences in our DFT code (127 atoms): 89 s on 16 vCPUs (AMD EPYC)."]}